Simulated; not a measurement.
{"formula": "CuFeP2O7", "space_group": "P1", "property": "effective masses", "method": {"name": "r²SCAN+U without spin–orbit coupling or phonons, as the bare bands' conductivity masses, averaged over each edge's carriers at 300 K", "program": "The DFT code and BoltzTraP2 26.3.1"}, "notes": ["A carrier's mass is the harmonic mean over directions.", "The distance to the next band is the least at one k-point, among the states within 0.1 eV of the edge.", "The moments are held in their order, which a real crystal may have lost at 300 K. Another order, even of nearly the same energy, can halve or double a heavy mass.", "Values are capped at 50 mₑ. A heavier mass is only rough, and the interpolation's noise can make it far too light.", "These masses can depend strongly on the U, and with the same U two codes differed by a quarter in one of our tests. Real carriers in such a crystal may hop as small polarons, which are left out.", "The remaining notes are on the crystal's structure and ground state.", "r²SCAN binds monovalent Cu in oxides too weakly against divalent Cu and the metal, by about 0.1 eV for each Cu atom in our test against measurement. So it makes Cu₂O unstable against CuO and Cu, though the real one is stable.", "r²SCAN+U can choose the wrong magnetic order, or give one to a crystal that really has none.", "With a U, an order of the d orbitals can distort a crystal far more than it really does."], "caution": "Some of these results are doubtful; see the notes after them.", "values": {"electron_mass_mₑ": 6.7, "electron_masses_by_direction_mₑ": {"at 36° from the normal to the ab plane": 2.6, "at 34° from a": 17, "normal to the ac plane": "over 50"}, "electron_density_of_states_mass_mₑ": 9.8, "effective_density_of_conduction_states_at_300_K_per_cm3": 7.8e+20, "distance_to_the_next_conduction_band_of_its_spin_eV": 2.61, "hole_mass_mₑ": 21, "hole_masses_by_direction_mₑ": {"at 5° from c": 10, "at 14° from the normal to the bc plane": 24, "normal to the ac plane": "over 50"}, "hole_density_of_states_mass_mₑ": 18, "effective_density_of_valence_states_at_300_K_per_cm3": 1.9e+21, "distance_to_the_next_valence_band_of_its_spin_eV": 1.05}, "structure": {"cell": {"a": 4.526, "b": 5.246, "c": 5.406, "alpha": 102.56, "beta": 99.16, "gamma": 100.17}, "sites": [["Cu", "1a", 0, 0, 0], ["Fe", "1a", 0.0027, 0.6259, 0.3877], ["P", "1a", 0.4217, 0.5039, 0.9059], ["P", "1a", 0.6048, 0.0837, 0.4915], ["O", "1a", 0.2282, 0.3736, 0.0716], ["O", "1a", 0.2493, 0.6463, 0.7397], ["O", "1a", 0.2993, 0.9255, 0.317], ["O", "1a", 0.5215, 0.2576, 0.7369], ["O", "1a", 0.7271, 0.6868, 0.0622], ["O", "1a", 0.7797, 0.2564, 0.3498], ["O", "1a", 0.8006, 0.9114, 0.6102]], "relaxed_in": "r²SCAN+U (U = 2.5 eV on Fe)", "starting_structure": "a calculated one from the Open Quantum Materials Database"}, "ground_state": {"method": "r²SCAN+U", "program": "dft", "energy_above_hull_meV_per_atom": 20, "magnetic_order": "antiferromagnetic"}, "notes_on_the_results": {"notes": ["Electrons: 2.60 mₑ at 36° from the normal to the ab plane, 16.9 at 34° from a and 270 normal to the ac plane, with a harmonic mean of 6.70. Their density-of-states mass, with all bands and valleys, is 9.85 mₑ. At the edge's own wavevector, the next band of its spin lies 2.71 eV higher. Among the states within 0.1 eV of the edge, that vertical distance falls to about 2.61 eV.", "Holes: 10.4 mₑ at 5° from c, 23.8 at 14° from the normal to the bc plane and 570 normal to the ac plane, with a harmonic mean of 21.4. Their density-of-states mass, with all bands and valleys, is 17.8 mₑ. At the edge's own wavevector, the next band of its spin lies 1.17 eV lower. Among the states within 0.1 eV of the edge, that vertical distance falls to about 1.05 eV.", "The gap of these bands, 0.14 eV, is well under HSE06's, 0.72, but HSE06 can overstate the gaps of such compounds, so either may be the nearer.", "The real crystal may be a metal, without these band edges.", "The magnetic cell is twice as large as the crystal's primitive cell. That folds the bands, so the next band can be the same one, brought from another wavevector.", "The remaining notes are on the crystal's structure and ground state.", "The crystal's relaxation began in space group C2 with 11 atoms in the primitive cell, and didn't keep that symmetry.", "The crystal has moments on Cu, which has no U, and in our tests on such compounds so narrow a gap in r²SCAN+U was typically a seventh of HSE06's."], "on_the_method": {"known_error": "We have no test on magnets or on bands as narrow as its electrons' and holes', whose masses depend strongly on the functional and the U, and whose real carriers often hop as small polarons."}}, "run_times": {"this_property": ["r²SCAN+U single point with band energies, 5 runs (22 atoms, 384 k-points, spin-polarised): from 69 s (bands at 2 k-points) to 2.2 min (bands at 320 k-points) on 16 vCPUs (AMD EPYC), summing to 8.6 min.", "BoltzTraP2, band interpolation and Boltzmann transport (22 atoms, 4 bands, 374 irreducible k-points): 4 s on 4 vCPUs (Intel Xeon).", "Together these used 2.3 vCPU-hours."]}}